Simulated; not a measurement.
{"formula": "RbIrSbO6", "space_group": "P312", "property": "band gap", "method": {"name": "HSE06, without phonons or spin–orbit coupling", "program": "dft", "known_error": "In our one test on a magnet of a 4d or 5d metal HSE06's gap was about 2 eV wider than the measured one, and in 44 magnetic insulators of 3d metals it missed by 0.7 eV on average."}, "notes": ["Whether the gap is direct is judged in the zone of the magnetic cell, which is twice as large as the crystal's primitive cell and folds its bands.", "HSE06 with spin–orbit coupling isn't set up here for magnets.", "Spin–orbit coupling, which is left out, may change this gap.", "The remaining notes are on the crystal's structure and ground state.", "The magnetic orders were compared without spin–orbit coupling, which is strong on Ir, and can change which is lowest.", "r²SCAN can choose the wrong magnetic order, or give one to a crystal that really has none."], "caution": "Some of these results are doubtful; see the notes after them.", "values": {"band_gap_eV": 1.74, "gap_type": "indirect", "least_direct_gap_eV": 1.81, "band_gap_with_spin_orbit_eV": null}, "structure": {"cell": {"a": 5.254, "c": 6.354}, "sites": [["Rb", "1a", 0, 0, 0], ["Ir", "1d", "1/3", "2/3", 0.5], ["Sb", "1f", "2/3", "1/3", 0.5], ["O", "6l", 0.0101, 0.385, 0.3292]], "relaxed_in": "r²SCAN", "starting_structure": "a calculated one from the Alexandria database"}, "ground_state": {"method": "r²SCAN", "program": "dft", "energy_above_hull_meV_per_atom": 59, "band_gap_eV": 0.54, "band_gap_with_spin_orbit_eV": 0.5, "magnetic_order": "antiferromagnetic", "kind_of_order_is_decided_in_this_method": false}, "notes_on_the_results": {"notes": ["HSE06 can hold up moments and open a false gap in a compound of a 4d or 5d metal that is really a metal, as many ruthenates and molybdates are.", "The remaining notes are on the crystal's structure and ground state.", "The magnetic order is undecided, since the states that were compared may fill their orbitals differently."]}, "run_times": {"this_property": ["HSE06 single point with band energies (18 atoms, 24 k-points, bands at 4 k-points, spin-polarised): 98 s on 16 vCPUs (Intel Xeon)."]}}